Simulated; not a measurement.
{"formula": "GdMo2SbO9", "space_group": "C2/c", "property": "Mössbauer parameters", "of": {"nucleus": "155Gd"}, "method": {"name": "r²SCAN", "program": "dft", "known_error": "In our tests its isomer shifts missed 17 measured ones by 0.02 mm/s on average, of a range of 0.7."}, "notes": ["The parameters are for atoms at rest. Velocities are for the γ ray of 86.5 keV. The coupling is eQVzz, for the ground level's tabulated quadrupole moment Q of +1270 mb (Stone, IAEA, INDC(NDS)-0833, 2021). A site's number counts its element's sites in the structure's order.", "The isomer shift is against a source in SmPd₃, from the density at the nucleus by a straight line that is fitted to the measured shifts of 17 sites. Thirteen of those sites are in closely related silicides, and none is in an oxide. In our tests on three metals, Vzz was 0.4 to 1.6 times the measured one.", "Spin–orbit coupling is left out, which can move the gradients at and beside Gd and Sb. In our tests it moved some heavy elements' by next to nothing, and Bi's in Bi₂Se₃ by over half.", "The gradients are those of the magnetic state, whose order, uneven filling of the orbitals or slight distortion can give a site a gradient or an asymmetry that the structure's symmetry forbids.", "The remaining notes are on the crystal's structure and ground state.", "In a wide-gap oxide of Ti, V, Nb, Ta, Mo or W, the gap in r²SCAN is typically 0 to 15% below the measured edge of absorption, by our tests.", "r²SCAN can choose the wrong magnetic order, or give one to a crystal that really has none."], "caution": "The crystal's structure or ground state is in some doubt; see the notes after the results.", "structure": {"cell": {"a": 12.985, "b": 14.243, "c": 10.792, "beta": 123.8}, "sites": [["Gd", "4e", 0, 0.1252, 0.25], ["Gd", "4e", 0, 0.6725, 0.25], ["Mo", "8f", 0.1537, 0.1063, 0.0272], ["Mo", "8f", 0.2468, 0.1877, 0.6964], ["Sb", "8f", 0.1348, 0.4835, 0.5353], ["O", "8f", 0.0183, 0.4422, 0.6005], ["O", "8f", 0.0798, 0.0156, 0.8999], ["O", "8f", 0.0838, 0.213, 0.9367], ["O", "8f", 0.1197, 0.2625, 0.2757], ["O", "8f", 0.1371, 0.0876, 0.1771], ["O", "8f", 0.1404, 0.1638, 0.5075], ["O", "8f", 0.18, 0.2677, 0.7559], ["O", "8f", 0.1886, 0.4083, 0.9248], ["O", "8f", 0.2105, 0.4221, 0.1998]], "relaxed_in": "r²SCAN", "starting_structure": "a calculated one from the Materials Project"}, "values": {"sites": {"Gd1": {"isomer_shift_mm_per_s": 0.61, "quadrupole_coupling_mm_per_s": 2.92, "Vzz_1e21_V_per_m2": 6.63, "asymmetry": 0.26, "Vzz_axis": "at 58° to its shortest bond (to O)"}, "Gd2": {"isomer_shift_mm_per_s": 0.58, "quadrupole_coupling_mm_per_s": 2.25, "Vzz_1e21_V_per_m2": 5.12, "asymmetry": 0.11, "Vzz_axis": "at 67° to its shortest bond (to O)"}}, "mean_isomer_shift_mm_per_s": 0.59}, "ground_state": {"method": "r²SCAN", "program": "dft", "energy_above_hull_meV_per_atom": 0, "magnetic_order": "ferromagnetic", "kind_of_order_is_decided_in_this_method": false}, "notes_on_the_results": {"notes": ["No hyperfine field is given, since in our tests at Eu and Gd its contact part was 3 to 8 times the whole measured field.", "The remaining notes are on the crystal's structure and ground state.", "The magnetic order is undecided, since the lowest states are too close to rank with confidence."]}, "run_times": {"this_property": ["r²SCAN single point with electric field gradients (52 atoms, 48 k-points, spin-polarised): 3.2 min on 16 vCPUs (AMD EPYC)."]}}